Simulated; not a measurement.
{"material": "amorphous Hf₇₃Lu₂₇ oxide", "family": "amorphous high-κ oxides", "design": {"base": "Hf", "second": "Lu", "second_percent": 27, "third": null, "third_percent": 0, "fourth": null, "fourth_percent": 0, "nitrogen": 0}, "nominal_atomic_percent": {"Hf": 25.48, "Lu": 9.42, "O": 65.1}, "method": "One cell of this glass, which learned potentials quenched from the melt and DFT then relaxed. One cell's values scatter about the glass's. Springs kept the hot anions from pairing. So fast a quench leaves more disorder than a real glass has, and the composition may really crystallise or unmix. VASP then calculated the cells in r²SCAN+rVV10 at one k-point, without spin. A cell counts as relaxed if no force is over 0.15 eV/Å. A learned potential proposes how the ions follow a strain or a field, and directions in which it slides are pinned. That can leave one cell's modulus a fifth too high. The moduli are Voigt's averages, an upper bound. Neighbours are counted within 1.32 times the cation's usual distance to its three nearest anions, and their means are over the cations. The mean bond length averages each kind of bond's median. The formation energy is from the elements' crystals and molecules, whose runs had their own cutoff and k-meshes, with no correction. The electrons' responses are plain r²SCAN's. The spectrum is of independent electrons on a finer mesh, with the empty bands raised by HSE06's shift. Tauc's line is fitted where α is 30,000 to 200,000 per cm, and no gap is given where it ends well below the cells' lowest transitions. The index is at 633 nm, from ε∞ in a finite field, with that spectrum's dispersion.", "check_against_measurements": {"summary": "Against measurements on dense films and bulk glasses of oxides and oxynitrides, this method's mean error, and its root-mean-square error in a change, were: density 1% low and 5% (45 cases); Young's modulus 18% low and 21% (29 cases); index 1% high and 3% (34 cases); dielectric constant κ 3% low and 37% (76 cases); Tauc gap 13% low and 23% (31 cases, and 1 with no value). Over amorphous materials of all sorts, they were 1% high and 2% for 50 bond lengths, and 1% high and 13% for 53 coordination numbers. No formation energy or thermal conductivity was compared.", "properties": {"density": {"bar": "met", "least_change_taken_as_resolved": "12%"}, "Young's modulus": {"bar": "missed, with an error in a change of 21% (23% among films), against a bar of 11% and 64% for predicting no change", "least_change_taken_as_resolved": "26%"}, "refractive index": {"bar": "missed, with an error in a change of 4.1% among films, against a bar of 3.5% and 19% for predicting no change", "least_change_taken_as_resolved": "7%"}, "dielectric constant κ": {"bar": "missed, with an error in a change of 37% (45% among films), against a bar of 15% and 90% for predicting no change", "least_change_taken_as_resolved": "57%"}, "Tauc gap": {"bar": "missed, with an error in a change of 23%, against a bar of 9% and 39% for predicting no change", "least_change_taken_as_resolved": "26%"}, "mean bond length": {"bar": "missed, with an error in a change of 2.7% among films, against a bar of 2% and 22% for predicting no change", "least_change_taken_as_resolved": "4%"}, "mean coordination number": {"bar": "missed, with an error in a change of 13% (15% among films), against a bar of 10% and 69% for predicting no change", "least_change_taken_as_resolved": "17%"}}}, "atoms_in_the_cell": {"Hf": 26, "Lu": 10, "O": 67}, "density_g_per_cm3": 9.185, "youngs_modulus_gpa": 145.07, "mean_coordination": 6.472, "mean_bond_length_angstrom": 2.146, "formation_energy_ev_per_atom": -3.75, "bulk_modulus_gpa": 104.138, "shear_modulus_gpa": 57.212, "failures": [], "structure_from_the_learned_potential": {"cubic_cell_side_angstrom": 11.155, "positions_angstrom": {"Hf": [[0.984, 4.672, 3.569], [2.439, 4.961, 0.587], [8.565, 8.098, 10.999], [2.506, 10.229, 6.48], [0.813, 0.06, 3.032], [6.743, 3.126, 1.189], [5.937, 6.134, 10.561], [7.988, 1.962, 5.991], [9.42, 5.542, 5.363], [1.082, 4.529, 8.744], [4.578, 8.524, 0.871], [6.088, 10.624, 5.85], [2.584, 7.393, 9.303], [3.557, 1.089, 0.45], [6.676, 4.871, 7.401], [2.214, 1.396, 8.716], [9.818, 6.683, 8.495], [9.418, 2.643, 8.94], [3.243, 4.429, 6.279], [6.832, 0.117, 2.776], [5.44, 1.986, 8.217], [1.113, 6.794, 6.131], [8.016, 10.317, 8.56], [3.558, 6.439, 2.989], [0.219, 8.018, 1.092], [6.356, 5.083, 4.209]], "Lu": [[4.043, 2.631, 3.4], [0.464, 2.294, 5.89], [9.697, 5.086, 0.484], [9.567, 2.45, 2.891], [3.823, 10.168, 3.541], [0.505, 2.403, 0.233], [7.47, 8.09, 2.898], [4.91, 7.625, 6.993], [9.109, 0.002, 0.39], [4.814, 10.094, 9.157]], "O": [[4.647, 4.034, 4.893], [0.827, 6.708, 8.389], [7.976, 6.139, 10.382], [7.854, 1.416, 1.485], [3.137, 6.338, 7.168], [5.49, 6.744, 3.366], [3.227, 8.956, 8.106], [8.2, 9.969, 2.035], [5.898, 6.289, 8.565], [0.658, 4.585, 10.841], [8.311, 4.116, 1.973], [4.605, 7.903, 10.022], [0.522, 9.362, 2.528], [8.838, 8.422, 8.811], [6.399, 0.414, 8.979], [6.185, 9.349, 7.553], [2.465, 3.169, 7.783], [4.137, 6.291, 0.912], [10.875, 1.178, 4.257], [6.538, 7.651, 0.784], [9.219, 0.621, 9.347], [0.963, 4.696, 6.636], [9.478, 2.961, 10.924], [7.57, 9.844, 10.515], [7.409, 2.971, 8.18], [2.66, 0.676, 2.294], [7.004, 9.743, 4.372], [10.365, 6.918, 10.543], [1.256, 0.545, 7.174], [0.426, 2.516, 9.115], [6.01, 1.507, 6.338], [5.864, 6.062, 5.965], [2.118, 3.211, 4.74], [5.237, 1.6, 1.562], [1.352, 6.21, 1.942], [5.522, 9.748, 2.177], [2.979, 4.463, 2.589], [2.544, 5.985, 4.702], [8.474, 5.693, 7.263], [3.297, 8.35, 2.464], [4.095, 1.746, 9.736], [4.893, 3.838, 7.515], [10.206, 9.363, 0.134], [2.816, 5.409, 9.746], [2.63, 2.961, 0.551], [8.075, 6.336, 4.166], [1.859, 8.018, 10.99], [10.29, 7.047, 6.532], [10.17, 4.642, 8.823], [2.148, 10.94, 4.636], [4.092, 10.303, 0.004], [8.013, 11.134, 6.658], [11.147, 6.22, 4.403], [6.014, 4.167, 10.827], [9.738, 2.324, 6.919], [4.328, 9.437, 5.577], [1.425, 8.693, 6.055], [1.77, 0.726, 10.549], [3.88, 0.374, 7.665], [10.744, 0.967, 1.591], [0.05, 3.719, 2.052], [5.173, 0.566, 4.103], [5.733, 3.873, 2.701], [7.596, 4.003, 5.509], [7.936, 1.433, 4.091], [9.321, 7.276, 1.642], [10.342, 3.809, 4.585]]}}, "structure_relaxed_by_dft": {"cubic_cell_side_angstrom": 11.05, "positions_angstrom": {"Hf": [[0.912, 4.672, 3.524], [2.347, 4.969, 0.563], [8.455, 8.102, 10.941], [2.484, 10.177, 6.473], [0.786, 0.122, 3.069], [6.612, 3.087, 1.126], [5.928, 6.06, 10.412], [7.932, 1.932, 5.972], [9.426, 5.493, 5.426], [1.099, 4.477, 8.648], [4.459, 8.288, 0.935], [5.988, 10.569, 5.774], [2.62, 7.317, 9.214], [3.45, 1.009, 0.477], [6.624, 4.867, 7.191], [2.142, 1.357, 8.693], [9.755, 6.662, 8.483], [9.272, 2.711, 8.878], [3.207, 4.411, 6.144], [6.645, 0.095, 2.72], [5.328, 2.013, 8.113], [1.159, 6.788, 6.063], [7.973, 10.248, 8.432], [3.906, 5.944, 3.084], [0.271, 7.963, 1.113], [6.623, 4.922, 3.913]], "Lu": [[3.943, 2.5, 3.397], [0.506, 2.232, 5.878], [9.708, 5.152, 0.656], [9.399, 2.387, 2.925], [3.618, 9.844, 3.552], [0.453, 2.397, 0.254], [7.464, 8.014, 2.925], [4.935, 7.557, 6.863], [8.978, 0.072, 0.352], [4.842, 10.03, 9.167]], "O": [[4.602, 4.284, 4.615], [0.864, 6.672, 8.343], [7.969, 6.128, 10.284], [7.75, 1.436, 1.503], [3.129, 6.32, 7.074], [5.783, 6.603, 3.188], [3.172, 8.944, 8.09], [8.013, 9.866, 1.889], [5.858, 6.228, 8.43], [0.595, 4.554, 10.693], [7.978, 4.143, 2.278], [4.588, 7.777, 9.941], [0.867, 9.306, 2.516], [8.831, 8.427, 8.785], [6.382, 0.503, 8.818], [6.153, 9.292, 7.493], [2.45, 3.09, 7.694], [4.165, 6.069, 0.919], [10.636, 1.123, 4.305], [6.468, 7.583, 0.751], [9.136, 0.669, 9.26], [0.974, 4.669, 6.553], [9.246, 3.044, 10.89], [7.363, 9.781, 10.343], [7.336, 2.973, 8.031], [2.55, 0.858, 2.321], [6.949, 9.689, 4.315], [10.333, 6.921, 10.498], [1.154, 0.453, 7.225], [0.401, 2.489, 9.064], [5.931, 1.547, 6.235], [5.948, 6.085, 5.756], [2.171, 3.133, 4.724], [5.181, 1.544, 1.545], [0.948, 6.047, 1.807], [5.333, 9.597, 2.212], [2.769, 4.327, 2.506], [2.509, 5.88, 4.622], [8.394, 5.727, 7.244], [3.396, 7.866, 2.659], [4.059, 1.545, 9.665], [4.837, 3.836, 7.294], [10.123, 9.336, 0.21], [2.823, 5.324, 9.617], [2.588, 2.962, 0.38], [8.192, 6.287, 4.152], [2.006, 7.819, 11.021], [10.249, 7.053, 6.534], [10.094, 4.613, 8.665], [2.138, 11.037, 4.674], [3.952, 10.116, 0.091], [7.948, 11.022, 6.537], [0.008, 6.234, 4.389], [6.028, 4.059, 10.567], [9.673, 2.331, 6.893], [4.287, 9.309, 5.533], [1.5, 8.658, 5.796], [1.672, 0.656, 10.516], [3.865, 0.422, 7.518], [10.589, 0.945, 1.627], [10.974, 3.652, 2.041], [4.997, 0.489, 4.061], [5.436, 3.96, 2.456], [7.626, 3.969, 5.441], [7.702, 1.434, 4.061], [9.239, 7.254, 1.678], [10.306, 3.774, 4.571]]}}, "run_times": ["melt and quench on the learned potential PET-MAD-S 1.6 (with VASP's single points, to correct its pressure), 6 runs (98 to 103 atoms): 10,493 to 18,456 s each on 4 vCPUs (AMD EPYC).", "r²SCAN+rVV10 relaxation in VASP, 6 runs (98 to 103 atoms): 1,356 to 7,439 s each on 16 vCPUs (AMD EPYC, Intel Xeon).", "r²SCAN response to a field in VASP, 4 runs (98 to 103 atoms): 3,000 to 4,739 s each on 16 vCPUs (AMD EPYC).", "r²SCAN+rVV10 force constants in VASP, 4 runs (98 to 103 atoms): 895 to 1,700 s each on 16 vCPUs (AMD EPYC, Intel Xeon).", "r²SCAN+rVV10 elastic constants in VASP, 6 runs (98 to 103 atoms): 1,211 to 3,251 s each on 16 vCPUs (AMD EPYC, Intel Xeon).", "HSE06 levels in VASP, 4 runs (98 to 103 atoms): 360 to 613 s each on 16 vCPUs (AMD EPYC, Intel Xeon).", "r²SCAN optical spectrum in VASP, 4 runs (98 to 103 atoms): 762 to 1,132 s each on 16 vCPUs (AMD EPYC, Intel Xeon)."]}